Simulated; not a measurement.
{"formula": "Ag2BiCl6", "space_group": "P4_2/mnm", "property": "band gap", "method": {"name": "HSE06, without phonons or spin–orbit coupling", "program": "dft", "known_error": "In our tests HSE06 and r²SCAN disagreed on which magnets are half-metals, as on Co₂MnSi and Co₂FeSi, and we have no test of one spin's gap against measurement."}, "notes": ["HSE06 exaggerates a metal's splitting of the spins, and can make a half-metal of one that really has no such gap, or no moments.", "The calculation keeps the crystal's symmetry, so it could miss a gap that needs orbitals or charges to order, or atoms to pair.", "The remaining notes are on the crystal's structure and ground state.", "Without a U, r²SCAN+rVV10 can turn an insulating oxide or halide with moments into a metal.", "r²SCAN+rVV10 can give a metal moments that are too large, or that the real one lacks, and can choose the wrong order."], "caution": "The crystal's structure or ground state is in some doubt; see the notes after the results.", "values": {"band_gap_eV": 0.0, "gap_of_one_spin_eV": 4.23, "sizes_of_the_largest_moments_within_atomic_spheres_μB": {"Ag": 0.21, "Cl": 0.1}}, "structure": {"cell": {"a": 6.237, "c": 11.998}, "sites": [["Ag", "4e", 0, 0, 0.3333], ["Bi", "2a", 0, 0, 0], ["Cl", "4f", 0.3055, 0.3055, 0], ["Cl", "8j", 0.2969, 0.2969, 0.3286]], "relaxed_in": "r²SCAN+rVV10", "starting_structure": "a calculated one from the Alexandria database"}, "ground_state": {"method": "r²SCAN+rVV10", "program": "dft", "energy_above_hull_meV_per_atom": 29, "band_gap_eV": 0.0, "band_gap_with_spin_orbit_eV": 0.0, "magnetic_order": "ferromagnetic", "kind_of_order_is_decided_in_this_method": false}, "notes_on_the_results": {"notes": ["It is a half-metal in HSE06: the majority spin has a gap of 4.23 eV, with the Fermi level about 0.3 eV above the gap's lower edge.", "In r²SCAN+rVV10 it is a half-metal too.", "The remaining notes are on the crystal's structure and ground state.", "The magnetic order is undecided, since the lowest states are too close to rank with confidence."]}, "run_times": {"this_property": ["HSE06 single point with band energies (18 atoms, 75 k-points, bands at 12 k-points, spin-polarised): 2.6 min on 32 vCPUs (Intel Xeon).", "PBEsol+U single point (18 atoms, 8 k-points, spin-polarised): 6 s on 4 vCPUs (AMD EPYC).", "HSE06 single point (18 atoms, 75 k-points, spin-polarised): 2.1 min on 32 vCPUs (Intel Xeon).", "Together these used 2.5 vCPU-hours."]}}